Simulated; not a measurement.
{"formula": "C14H13PS", "space_group": "P2_1", "property": "band gap under pressure", "method": {"name": "r²SCAN+rVV10, from cells of slightly less and more volume with the shape and atoms relaxed, at 0 K", "program": "dft", "known_error": "In our tests of r²SCAN on nine mostly stiff crystals without moments, the gap's dE/d ln V was on average 1.0 eV from the measured one and its dE/dP 7 meV per GPa, though a soft crystal's error per GPa can be many times that."}, "notes": ["Its molecules, chains or layers are only weakly bound to one another, so the modulus, and any slope per GPa, is rough.", "The remaining notes are on the crystal's structure and ground state.", "In a crystal of molecules, the gap in r²SCAN+rVV10 was typically 35 to 45% narrower than by G₀W₀ in our tests."], "caution": "Some of these results are doubtful; see the notes after them.", "structure": {"cell": {"a": 8.244, "b": 9.033, "c": 8.739, "beta": 115.53}, "sites": [["C", "2a", 0.0195, 0, 0.2711], ["C", "2a", 0.0309, 0.0043, 0.9361], ["C", "2a", 0.0394, 0.0934, 0.4049], ["C", "2a", 0.0771, 0.5811, 0.5185], ["C", "2a", 0.1162, 0.3929, 0.7845], ["C", "2a", 0.1534, 0.9187, 0.8754], ["C", "2a", 0.2125, 0.4751, 0.5744], ["C", "2a", 0.2317, 0.3809, 0.7074], ["C", "2a", 0.2598, 0.8103, 0.0136], ["C", "2a", 0.2734, 0.8457, 0.1748], ["C", "2a", 0.3386, 0.6806, -0.0077], ["C", "2a", 0.3629, 0.7536, 0.3137], ["C", "2a", 0.4228, 0.5856, 0.1295], ["C", "2a", 0.4359, 0.6218, 0.2895], ["H", "2a", -0.0116, 0.1125, 0.8775], ["H", "2a", 0.0621, 0.6555, 0.4159], ["H", "2a", 0.0891, 0.4386, 0.0881], ["H", "2a", 0.0746, 0.8618, 0.7559], ["H", "2a", 0.1369, 0.3217, 0.8915], ["H", "2a", 0.1445, 0.1765, 0.4464], ["H", "2a", 0.2436, 0.9953, 0.8524], ["H", "2a", 0.3038, 0.4656, 0.5153], ["H", "2a", 0.3381, 0.2992, 0.7524], ["H", "2a", 0.3315, 0.6521, 0.869], ["H", "2a", 0.3745, 0.7819, 0.4387], ["H", "2a", 0.4758, 0.4808, 0.1106], ["H", "2a", 0.5038, 0.5481, 0.3962], ["P", "2a", 0.1638, 0.0205, 0.1647], ["S", "2a", 0.3233, 0.1934, 0.2386]], "relaxed_in": "r²SCAN+rVV10", "starting_structure": "a measured one from the Crystallography Open Database"}, "values": {"gap_slope_with_pressure_meV_per_GPa": -67.3, "gap_slope_with_log_volume_eV": 0.69, "least_direct_gap_slope_with_log_volume_eV": 0.62, "hydrostatic_bulk_modulus_GPa": 10.3}, "ground_state": {"method": "r²SCAN+rVV10", "program": "dft", "energy_above_hull_meV_per_atom": 120, "band_gap_eV": 3.41, "magnetic_order": "none"}, "notes_on_the_results": {"notes": ["With 2% less and more volume (steps of 0.02 in ln V), and the shape and atoms relaxed, the pressure changes by +0.22 and −0.19 GPa, which is a bulk modulus of 10.3 GPa. Each 1% of volume changes a by 0.30%, b by 0.38% and c by 0.30%, and the angles too.", "The r²SCAN+rVV10 gap changes by −14 meV when squeezed and by +13 meV when stretched, so dE/d ln V is 0.69 eV and dE/dP is −67.3 meV per GPa.", "The least direct gap changes by −13 meV when squeezed and by +12 meV when stretched, so its dE/d ln V is 0.62 eV and its dE/dP is −60.3 meV per GPa.", "A slope of under 1 eV in the volume is within the method's error, so even its sign is unsure."]}, "run_times": {"this_property": ["r²SCAN+rVV10 relaxation in a fixed cell, 9 runs (58 atoms, 72 k-points): from 34 s (1 step) to 2.5 min (8 steps) on 16 vCPUs (Intel Xeon), summing to 15 min.", "r²SCAN+rVV10 single point with band energies, 3 runs (58 atoms, 16 k-points, bands at 30 k-points): 12 to 26 s each on 16 vCPUs, summing to 50 s.", "Together these used 4.1 vCPU-hours."]}}